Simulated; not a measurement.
{"formula": "Sc2PdSi2", "space_group": "C2/m", "property": "magnetic ground state among collinear orders", "method": {"name": "r²SCAN", "program": "dft", "known_error": "On metals with no moment on V to Ni or in an f shell in our tests, it told rightly whether a magnet has a net moment or is an antiferromagnet in 4 of 7, gave moments to 7 of 18 that have no magnetic order, and made weak magnets' moments several times too large. Its competing phases and elements may have used any of our builds. Put on one zero, their energies agreed within 0.13 meV per atom in nine of ten, but about one magnetic run in fifty ended in another state."}, "notes": ["The moments are spins alone, and a site's is that within a sphere whose radius is about 0.4 of its atom's shortest bond.", "A label such as Sc1 counts that element's sites, in the structure's order.", "The polarisation is averaged over about 0.1 eV.", "r²SCAN can give a metal moments that are too large, or that the real one lacks, and can choose the wrong order."], "caution": "Some of these results are doubtful; see the notes after them.", "structure": {"cell": {"a": 10.097, "b": 4.057, "c": 9.551, "beta": 117.95}, "sites": [["Sc", "4i", 0.0033, 0, 0.1788], ["Sc", "4i", 0.1835, 0, 0.6026], ["Pd", "4i", 0.2781, 0, 0.1375], ["Si", "4i", 0.3681, 0, 0.9307], ["Si", "4i", 0.4773, 0, 0.615]], "relaxed_in": "r²SCAN", "starting_structure": "a calculated one from the Alexandria database"}, "values": {"magnetic_order": "ferromagnetic", "kind_of_order_is_decided_in_this_method": true, "net_moment_μB_per_formula_unit": 0.54, "magnetisation_T": 0.072, "site_moments_μB": {"Sc1": 0.08, "Sc2": 0.19}, "spin_polarisation_at_fermi_level_percent": 24, "list_of_orders": [{"order": "parallel spins", "energy_meV_per_magnetic_atom": 0}, {"order": "spins opposed in all of the Sc2–Sc2 pairs at 7.28 Å", "energy_meV_per_magnetic_atom": 5.3}, {"order": "no moments", "energy_meV_per_magnetic_atom": 28}]}, "ground_state": {"method": "r²SCAN", "program": "dft", "energy_above_hull_meV_per_atom": 13}, "notes_on_the_results": {"notes": ["By their coarse meshes of k-points, the list's energies can be several meV off.", "This is the lowest state found from 14 collinear starts. The list's distances and energies, per magnetic atom, are from rougher runs with fewer k-points, on the structure relaxed from parallel spins. With the two compared states relaxed and with the full k-points, the best other state lies 5.9 meV per magnetic atom higher. The atoms that count as magnetic here are half of the Sc."]}}